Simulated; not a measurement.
{"formula": "CaBiO2Cl", "space_group": "P2_1/m", "property": "barrier to an ion's migration", "of": {"ion": "Cl", "charge": -1, "mechanism": "vacancy", "path": "the easiest"}, "method": {"name": "r²SCAN in a supercell, on paths from nudged elastic bands in the learned potential PET-MAD", "program": "The DFT code, with UPET 0.3.1 and ASE 3.30 for the paths", "known_error": "For halide vacancies in seven simple salts in our tests, plain r²SCAN missed measured barriers by about 0.15 eV on average, and made the fluorides' too low."}, "notes": ["The barrier is the least energy, above the lowest form of one isolated vacancy, at which the hops that were found join into an endless path. The energy to make the vacancy, its binding to other defects, and zero-point motion are left out.", "The supercell has 60 atoms and repeats every 8.7 Å, with the crystal's lattice held. The vacancy is made by removing Cl⁻, against a uniform background charge, so no polaron goes with it.", "The potential's own figures, the neighbours at the saddle and the size corrections come from structures that the learned potential PET-MAD relaxed and DFT didn't. The potential was trained on r²SCAN, and has no notion of charge.", "Each energy has its own size correction, for the strain between the defect and its periodic copies, which the potential finds in a cell of 240 atoms.", "The search follows a limited number of forms and hops, and can miss a lower path.", "Fixed settings of the search for hops, unless a run says otherwise: BFGS relaxes the defect's forms to 0.015 eV/Å or for 150 steps, whichever comes first. Each hop is first relaxed halfway along, in up to 5 of the roomiest ways past the atoms in between. Only hops that may bear on a barrier, and a few more, get a band, by one of those ways. Another way gets one only if its middle lies below that band's top, so a lower way can be missed. A band starts with 5 to 9 images between its ends, and has springs of 1 eV/Å² and the improved tangent. FIRE moves it to 0.3 eV/Å or for 25 steps, and then, with its top image climbing and looser limits for the others, to 0.04 eV/Å or for 80 steps. A band that passes a resting place is split there. A top image that hasn't settled is then moved on its own, by BFGS. A hop is given up if its ends relax to other places, if over 0.12 eV/Å is left on its top image, or if an atom jumps over 2.2 Å between images. In a larger cell BFGS relaxes each form and saddle to 0.01 eV/Å or for 110 steps, with a saddle kept from moving along its unstable mode, or along its band if none is found. It counts as lost there if its fastest atom's distance to one of its 4 nearest neighbours changes by over 0.3 Å. Any band still running 120 minutes into the search is stopped, and so is any relaxation at 180 minutes.", "Fixed settings of the denser bands in PET-MAD: up to 12 hops that still have no saddle, and may decide the easiest path or the barrier that was asked for, get such bands from two starts, and keep the lower. Those have 7 to 35 images between their ends, whatever number the run has set, and springs of 5 eV/Å². FIRE moves them whole for up to 250 steps, and only then do their top images climb, by BFGS. They are given up 220 minutes into the search, and in this potential the search's other two limits on time are 180 minutes longer than usual.", "Fixed settings of DFT's correction of a hop: it takes up to 10 quasi-Newton steps, which start from the potential's force constants and move no atom over 0.2 Å. They end once the next is predicted to change the energy by under 0.02 eV, or 0.06 after the last that is allowed, and that change is added. A saddle whose first forces reach 0.15 eV/Å (rms) is also tested by a step off it, if any step is left.", "The values leave out spin–orbit coupling.", "The remaining notes are on the crystal's structure and ground state.", "With spin–orbit coupling a gap in r²SCAN is usually too narrow, so it needn't be nearer the real one than the gap without."], "caution": "Some of these results are doubtful; see the notes after them.", "values": {"barrier_eV": 0.24, "path_crosses_the_crystal": "along b", "hops_calculated_in_DFT": [{"between": "two Cl sites", "length_Å": 4.11, "direction": "along b", "saddle_above_the_lowest_form_eV": 0.24}], "neighbours_of_the_moving_ion": {"at_the_limiting_saddle": "2 Ca at 2.88 Å and 2 Bi at 3.13 to 3.39 Å", "nearest_other_atom_there": "Cl at 3.30 Å", "nearest_Ca_there_had_they_not_moved": "2.88 Å", "nearest_Ca_when_it_is_on_its_lattice_site": "3 at 2.80 to 3.07 Å"}, "size_correction_in_the_barrier_eV": -0.03, "by_the_learned_potential_alone": {"barrier_eV": 0.26, "energies_along_the_limiting_hop_without_size_correction_eV": [0.0, 0.12, 0.25, 0.29, 0.28, 0.28, 0.25, 0.12, 0.0], "limiting_hop_bows_by_Å": 0.8}}, "structure": {"cell": {"a": 6.432, "b": 4.106, "c": 7.758, "beta": 104.89}, "sites": [["Ca", "2e", 0.1727, 0.25, 0.4219], ["Bi", "2e", 0.1769, 0.25, 0.9076], ["O", "2e", 0.9725, 0.25, 0.098], ["O", "2e", 0.9906, 0.25, 0.6454], ["Cl", "2e", 0.5593, 0.25, 0.3187]], "relaxed_in": "r²SCAN", "starting_structure": "a calculated one from the Materials Project"}, "ground_state": {"method": "r²SCAN", "program": "dft", "energy_above_hull_meV_per_atom": 0, "magnetic_order": "none"}, "notes_on_the_results": {"notes": ["For the vacancy and the saddle, DFT's energy is that of a structure which the potential relaxed and DFT didn't, since DFT's forces on it were already small.", "On the potential's vacancy and saddle, r²SCAN found forces of 0.07 eV/Å (rms), for which the change from relaxing, under 0.02 eV, was only estimated.", "Of 4 candidate hops, the potential has a finished band for each. With no correction for the cell's size, it has the limiting hop's top at 0.29 eV. The lowest hops that this calculation left to the potential are one of 3.72 Å, with its top at 0.46 eV; one of 5.23 Å, at 2.17 eV; one of 6.01 Å, at 5.05 eV.", "By the potential alone, on structures that it relaxed and with its size corrections, joining hops into one network in the bc plane takes 1.9 eV more than its own easiest path.", "Joining hops into one network in all three directions takes 4.76 eV, by a calculation that rests partly on structures which only the potential relaxed. The search tries no hop longer than 6.2 Å, and the 4.76 eV hop is nearly that long, so it may have missed a lower path.", "In the supercell the potential has 0.29 eV for the saddle that limits its own easiest path, and on the same structures, with no atom moved, a second potential, PET-OMat, has 0.20 eV.", "The remaining notes are on the crystal's structure and ground state.", "Without spin–orbit coupling, a wide gap in r²SCAN of an oxide of Bi is typically within about 10% of the measured edge of absorption."]}, "run_times": {"this_property": ["The learned potential PET-MAD, relaxations and nudged elastic bands for a vacancy's hops, then single points of the smaller cell in PET-OMat (59 atoms, at least 4 paths, minima and saddles relaxed again with 239 atoms): 2.0 min on 16 vCPUs (Intel Xeon).", "The learned potential PET-MAD, finite-difference Hessian to precondition DFT's steps, 2 runs (59 atoms): 34 to 35 s each on 4 vCPUs (AMD EPYC).", "r²SCAN single point, 2 runs (59 atoms, 1 k-point, charged cell): 43 s each on 4 vCPUs (Intel Xeon).", "Together these used 42 vCPU-minutes."]}}